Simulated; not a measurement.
{"property": "cleavage", "host": "TiC", "host_structure": "rock-salt", "plane": "(1 1 1)", "series": ["The cleavage of rock-salt TiC", "The cleavage of rock-salt crystals on (1 1 1)"], "definition": "The work of separation is the energy to part the crystal at a cut, per unit area, and so is the sum of the two new faces' energies. The rigid one moves the two sides apart with no atom relaxed, and the traction is its slope with the opening. The cut is the one with the lowest relaxed work that was found in the plane's own cell, and the lowest work also counts any wider cell that was searched. Griffith's toughness is the stress intensity at which a sharp mode-I crack on this plane releases the lowest work, by anisotropic elasticity in plane strain. It is given as a range over the directions of the crack's front. It leaves out lattice trapping and plastic flow, so a ductile metal's real toughness is far higher. The z axis is the plane's normal, so a slab's upper face is (1 1 1).", "method": "r²SCAN in VASP 6.6.1 (a patched build), on 14 atoms that are 17.5 Å thick, in a cell of 3.06 × 3.06 Å at 60°, with about 12.5 Å of vacuum once they're apart. The learned potential PET-MAD ranked 1 cut of the plane's own cell, and searched the lowest for other forms, in 58 relaxations from shakes and bursts of heat. It searched 1 doubled cell and the 2×2 one likewise, for reconstructions and stepped cuts, in 938 more. r²SCAN then relaxed the starts that are listed, and every value and structure here is DFT's. No atom was added or removed, and a reconstruction of a longer period would be missed. Proposed forms in which a layer peels off were left out, since in a metastable crystal they begin another phase. So were clean faces on which the search's heat or hard shakes had put an atom on another element's site, or sunk one metal below another, which takes diffusion. The slab's middle, with 4 of its atoms, was held as in the crystal. The rest was relaxed on 100 k-points, and the energy is on 243 k-points, with Methfessel–Paxton smearing of 0.2 eV and, where its faces differ, a dipole correction. A relaxation had that only if the slab has a gap and its two vacuum levels differ by over 1 eV. The closed cell has the same points in the plane, and its cut was opened by lengthening its third vector, with fewer points along that as it opens, which can move the curve's tail by up to 3% of the work. All values are from plane waves to 600 eV and the PAW datasets Ti_sv_GW and C_GW_new. Stresses were corrected for the basis's Pulay stress. Moments, parallel on each face, were tried on any d elements among the atoms that lose bonds, and then also on any C or N that loses about three or more. A magnetic state is given if it's over 4 meV lower, so where moments are just setting in, a traction can be too high by a few per cent of the peak. PBEsol, RPBE and r²SCAN+rVV10 repeated the key energies, and the traction at r²SCAN's peak, as single points on its structures, strained to their own lattices, but for r²SCAN+rVV10, which is on r²SCAN's. The other functionals had the starting moments of r²SCAN's magnetic states, and tried no others. Bader's charges are from critic2. Neighbours are listed out to 2.64 Å, or to 1.22 times the nearest one's distance if that is more, and gaps are those on the k-mesh. There is no spin–orbit coupling, zero-point motion or temperature.", "known_errors": "The main method missed its check against published measurements, most of them taken from abstracts or at second hand: Griffith's toughness was off by 64% (1.3 MPa√m) at the median of 12 measured planes of metallic crystals, and too low in 9, as plastic flow adds to the real one, and the order was right in 60% of the pairs whose measurements differ by over 30%. The plane of lowest toughness was one that is seen to cleave most readily in 36 of 47 crystals. In a sample of planes, a finer k-mesh or a thicker slab moved the work by under 1%, but by 3% where a face reconstructs deeply. Single points in a second code, our DFT code, on the same structures gave most works within 2%, and all within about 4%. With dispersion a slab still attracts its images: twice the vacuum raised such functionals' works by up to 0.013 J/m², which is 3% of a layered crystal's. A harder search of the wider cells was then added wherever a wider form competes, except in metallic elements, but such a plane may have a still lower one. The traction is that of the cut of the lowest rigid work, and on the learned potential another cut's peak is over 10% lower in 4% of planes.", "doubts": ["Some of these results are doubtful; see the notes after them."], "rigid_work_of_separation_J_per_m2": {"r2SCAN": 12.24, "PBEsol": 12.41, "RPBE": 10.89, "r2SCAN+rVV10": 12.75}, "relaxed_work_of_separation_J_per_m2": {"r2SCAN": 10.25, "PBEsol": 10.81, "RPBE": 9.11, "r2SCAN+rVV10": 10.84}, "relaxed_work_of_separation_in_a_wider_cell_J_per_m2": {"r2SCAN": 6.25, "PBEsol": 6.37, "RPBE": 5.1, "r2SCAN+rVV10": 6.87}, "agreement_on_the_lowest_work": "The methods span 1.77 J/m², or 29% of their mean size.", "peak_traction_GPa": {"r2SCAN": 80.5, "PBEsol": 79.5, "RPBE": 71.2, "r2SCAN+rVV10": 81.8}, "agreement_on_the_traction": "The methods span 10.6 GPa, or 14% of their mean size.", "opening_at_the_peak_r2SCAN_ang": 0.69, "Griffith_toughness_r2SCAN_MPa_sqrt_m": [1.74, 1.74], "stiffness_along_the_normal_r2SCAN_GPa": 515, "cut": {"bonds_broken_in_the_cell": "3 Ti–C of 2.16 Å", "outermost_atoms": "1 C on the upper face and 1 Ti on the lower", "gap_between_its_atomic_planes_ang": 1.25, "bonds_broken_per_nm2": 37.0, "rigid_work_per_broken_bond_r2SCAN_eV": 2.07}, "perfect_crystal_r2SCAN": {"space_group": "Fm-3m (225)", "conventional_cell_to_which_the_indices_refer": {"a_ang": 4.327}, "atoms": [{"element": "Ti", "neighbours_ang": "6 C at 2.164", "bader_charge_e": 1.77}, {"element": "C", "neighbours_ang": "6 Ti at 2.164", "bader_charge_e": -1.77}]}, "starts_on_the_coarser_mesh_r2SCAN": [{"start": "the rigid cut", "work_J_per_m2": 12.15}, {"start": "the potential's lowest", "work_J_per_m2": 10.65}, {"start": "a trial of moments", "work_J_per_m2": 10.25, "ended": "as the one given"}, {"start": "a trial of moments that has some on C or N", "work_J_per_m2": 10.25}, {"start": "a shake of the best", "work_J_per_m2": 10.25}, {"start": "the potential's lowest", "cells": 4, "cut": "another, which is stepped", "work_J_per_m2": 6.26}, {"start": "the potential's lowest", "cells": 4, "cut": "another, which is stepped", "work_J_per_m2": 6.7}, {"start": "a trial of moments", "cells": 4, "cut": "another, which is stepped", "work_J_per_m2": 6.25, "ended": "as the one given"}, {"start": "a trial of moments that has some on C or N", "cells": 4, "cut": "another, which is stepped", "work_J_per_m2": 6.25}], "relaxed_slab_r2SCAN": {"work_function_eV": {"upper_face": 5.71, "lower_face": 3.67}, "moment_muB_per_cell": 1.61, "outermost_atoms_of_the_upper_face": [{"element": "C", "depth_ang": 0.0, "moved_outwards_ang": -0.8, "moved_sideways_ang": 1.77, "neighbours_ang": "1 C at 1.646, 3 Ti at 1.847", "bader_charge_e": -1.04, "moment_muB": 0.0}, {"element": "Ti", "depth_ang": 0.54, "moved_outwards_ang": -0.09, "moved_sideways_ang": 0.0, "neighbours_ang": "3 C at 1.847, 3 C at 2.086", "bader_charge_e": 1.67, "moment_muB": 0.0}, {"element": "C", "depth_ang": 1.65, "moved_outwards_ang": 0.05, "moved_sideways_ang": 0.0, "neighbours_ang": "1 C at 1.646, 3 Ti at 2.086, 3 Ti at 2.206", "bader_charge_e": -1.46, "moment_muB": 0.0}], "outermost_atoms_of_the_lower_face": [{"element": "Ti", "depth_ang": 0.0, "moved_outwards_ang": -0.13, "moved_sideways_ang": 0.0, "neighbours_ang": "3 C at 2.058", "bader_charge_e": 1.21, "moment_muB": 0.75}, {"element": "C", "depth_ang": 1.06, "moved_outwards_ang": 0.06, "moved_sideways_ang": 0.0, "neighbours_ang": "3 Ti at 2.058, 3 Ti at 2.235", "bader_charge_e": -2.01, "moment_muB": -0.07}, {"element": "Ti", "depth_ang": 2.43, "moved_outwards_ang": -0.06, "moved_sideways_ang": 0.0, "neighbours_ang": "3 C at 2.126, 3 C at 2.235", "bader_charge_e": 1.75, "moment_muB": 0.12}], "structure": {"cell_ang": [[3.06, 0.0, 0.0], [1.53, 2.65, 0.0], [0.0, 0.0, 28.7]], "atoms_ang": ["Ti 1.529 0.884 6.382", "C -0.001 0.001 7.438", "Ti 3.059 1.768 8.807", "C 1.529 0.884 9.990", "Ti 4.589 2.651 11.264", "C 3.059 1.768 12.496", "Ti 6.119 3.534 13.745", "C 4.589 2.651 14.994", "Ti 7.649 4.418 16.244", "C 6.119 3.534 17.514", "Ti 9.179 5.301 18.725", "C 7.649 4.418 20.047", "Ti 10.709 6.184 21.156", "C 9.179 7.068 21.693"]}}, "slab_in_the_wider_cell_r2SCAN": {"cell": "6.12 × 6.12 Å at 60°", "sort": "a stepped cut, which shares the atoms otherwise between the sides", "work_function_eV": 4.95, "moment_muB_per_cell": 1.5, "outermost_atoms_of_either_face": [{"element": "C", "depth_ang": 0.0, "neighbours_ang": "1 C at 1.347, 3 Ti at 2.181, 1 C at 2.576", "bader_charge_e": -1.0, "moment_muB": -0.01}, {"element": "C", "depth_ang": 0.03, "neighbours_ang": "1 C at 1.347, 2 Ti at 2.112, 1 Ti at 2.254", "bader_charge_e": -0.91, "moment_muB": -0.02}, {"element": "Ti", "depth_ang": 1.28, "neighbours_ang": "2 C at 2.015, 1 C at 2.172, 1 C at 2.254", "bader_charge_e": 1.58, "moment_muB": 0.06}, {"element": "Ti", "depth_ang": 1.33, "neighbours_ang": "1 C at 2.024, 2 C at 2.114, 1 C at 2.176", "bader_charge_e": 1.53, "moment_muB": 0.16}, {"element": "Ti", "depth_ang": 1.4, "neighbours_ang": "2 C at 2.045, 1 C at 2.098, 1 C at 2.112, 1 C at 2.184", "bader_charge_e": 1.58, "moment_muB": 0.1}], "structure": {"cell_ang": [[6.12, 0.0, 0.0], [3.06, 5.3, 0.0], [0.0, 0.0, 30.0]], "atoms_ang": ["Ti 3.095 1.771 7.681", "Ti 4.589 4.226 7.563", "Ti 6.084 1.771 7.681", "Ti 7.649 4.586 7.613", "C -1.531 1.008 6.282", "C 3.044 3.557 8.669", "C 4.589 0.884 8.855", "C 4.589 2.354 6.308", "Ti 4.589 2.634 10.100", "Ti 6.109 5.289 10.064", "Ti 7.649 2.664 10.059", "Ti 9.190 5.289 10.064", "C 1.529 0.831 8.606", "C 4.589 4.418 11.252", "C 6.127 1.769 11.242", "C 6.135 3.557 8.669", "Ti 6.120 3.532 12.527", "Ti 7.649 6.177 12.536", "Ti 9.178 3.532 12.527", "Ti 10.709 6.183 12.520", "C 3.051 1.769 11.242", "C 6.119 5.301 13.744", "C 7.649 2.651 13.744", "C 7.649 4.405 11.241", "Ti 7.649 4.418 14.994", "Ti 9.179 7.068 14.994", "Ti 10.709 4.418 14.994", "Ti 12.239 7.068 14.994", "C 4.589 2.651 13.744", "C 7.649 6.184 16.243", "C 9.179 3.534 16.243", "C 9.179 5.301 13.744", "Ti 9.180 5.303 17.461", "Ti 10.709 7.952 17.467", "Ti 12.238 5.303 17.461", "Ti 13.769 7.958 17.452", "C 6.119 3.534 16.243", "C 9.187 7.066 18.745", "C 10.709 4.430 18.747", "C 10.709 6.184 16.243", "Ti 10.709 6.171 19.928", "Ti 12.228 8.846 19.923", "Ti 13.769 6.201 19.888", "Ti 15.309 8.846 19.923", "C 7.649 4.418 18.735", "C 10.709 8.004 21.381", "C 12.223 5.279 21.318", "C 12.231 7.066 18.745", "Ti 12.275 7.065 22.307", "Ti 13.769 9.549 22.375", "Ti 15.263 7.065 22.307", "Ti 16.829 9.909 22.425", "C 9.195 5.279 21.318", "C 13.769 7.827 23.705", "C 13.769 6.481 23.680", "C 13.769 7.952 21.132"]}}, "notes_on_the_results": {"doubts": ["r²SCAN gave the host's atoms at the faces moments of up to 0.86 μB, though the crystal isn't a magnet. It tends to overstate metals' magnetism.", "Even in the plane's own cell, the clean faces are a reconstruction that the search found, and which may need heat to form. Relaxed as they were cut, their work without spin is 1.50 J/m², or 15%, higher.", "From either of two starts, a single point for PBEsol's value kept under half the moments of the state that it repeats, so it may be another magnetic state's.", "From either of two starts, a single point for RPBE's value kept under half the moments of the state that it repeats, so it may be another magnetic state's."]}, "run_times": ["r²SCAN relaxation of the crystal, in VASP (2 atoms): 148 s on 16 vCPUs (AMD EPYC).", "a search of cuts and their faces on the learned potential PET-MAD (14 atoms): 241 s on 16 vCPUs (AMD EPYC).", "r²SCAN relaxation of a slab, in VASP, 4 runs (14 atoms): 308 to 1,730 s each on 16 vCPUs (AMD EPYC, Intel Xeon).", "r²SCAN relaxation of a slab, from a shake, in VASP (14 atoms): 3,898 s on 16 vCPUs (AMD EPYC).", "r²SCAN single point of the closed cell, in VASP (14 atoms): 243 s on 16 vCPUs (AMD EPYC).", "r²SCAN single point of a slab, in VASP, 3 runs (14 atoms): 665 to 1,136 s each on 16 vCPUs (AMD EPYC, Intel Xeon).", "r²SCAN single point of a partly opened cut, in VASP, 11 runs (14 atoms): 246 to 13,058 s each on 16 vCPUs (AMD EPYC, Intel Xeon).", "PBEsol relaxation of the crystal, in VASP (2 atoms): 21 s on 16 vCPUs (AMD EPYC).", "PBEsol single point of the closed cell, in VASP (14 atoms): 109 s on 16 vCPUs (AMD EPYC).", "PBEsol single point of a slab, in VASP, 2 runs (14 atoms): 524 to 615 s each on 16 vCPUs (AMD EPYC, Intel Xeon).", "PBEsol single point of a partly opened cut, in VASP (14 atoms): 125 s on 16 vCPUs (AMD EPYC).", "RPBE relaxation of the crystal, in VASP (2 atoms): 31 s on 16 vCPUs (AMD EPYC).", "RPBE single point of the closed cell, in VASP (14 atoms): 130 s on 16 vCPUs (AMD EPYC).", "RPBE single point of a slab, in VASP, 2 runs (14 atoms): 456 to 4,039 s each on 16 vCPUs (AMD EPYC, Intel Xeon).", "RPBE single point of a partly opened cut, in VASP (14 atoms): 175 s on 16 vCPUs (AMD EPYC).", "r²SCAN+rVV10 single point of the closed cell, in VASP (14 atoms): 396 s on 16 vCPUs (AMD EPYC).", "r²SCAN+rVV10 single point of a slab, in VASP, 2 runs (14 atoms): 1,415 to 1,871 s each on 16 vCPUs (AMD EPYC, Intel Xeon).", "r²SCAN+rVV10 single point of a partly opened cut, in VASP (14 atoms): 422 s on 16 vCPUs (Intel Xeon).", "a search of faces in a wider cell on the learned potential PET-MAD, 4 runs (28 to 56 atoms): 302 to 1,801 s each on 16 vCPUs (AMD EPYC).", "r²SCAN relaxation of a slab, in VASP, 5 runs (56 atoms): 2,124 to 14,210 s each on 32 vCPUs (AMD EPYC).", "r²SCAN single point of a slab, in VASP, 2 runs (56 atoms): 4,417 to 6,296 s each on 32 vCPUs (AMD EPYC).", "PBEsol single point of a slab, in VASP, 3 runs (56 atoms): 3,148 to 8,437 s each on 32 vCPUs (AMD EPYC, Intel Xeon).", "RPBE single point of a slab, in VASP, 3 runs (56 atoms): 5,025 to 5,853 s each on 32 vCPUs (AMD EPYC).", "r²SCAN+rVV10 single point of a slab, in VASP, 2 runs (56 atoms): 5,437 to 7,433 s each on 32 vCPUs (AMD EPYC).", "r²SCAN phonons and stiffness of the unstrained crystal, in VASP (32 atoms): 1,175 s on 32 vCPUs (Intel Xeon)."]}